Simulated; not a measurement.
{"formula": "ZrCoSb", "space_group": "F-43m", "property": "the elastic constants, and the bulk, shear and Young's moduli", "method": {"name": "small strains, starting from the crystal as relaxed in rev-vdW-DF2", "program": "VASP 6.6.1", "run_in": "rev-vdW-DF2", "as_run": ["VASP strained the relaxed crystal, in rev-vdW-DF2."], "in_general": "The cell is strained slightly along each independent direction, its atoms are relaxed, and the elastic constants are read from the stresses, in the ground state's own method and magnetic order. The moduli are Hill's means for a dense polycrystal at 0 K. They say how a perfect crystal gives at first, and nothing of when it yields or breaks. Our DFT code, VASP or ABINIT gives the forces and stresses, and our own scripts fit the constants to them. Outside our DFT code they also relax the atoms, and they correct VASP's stress for its cutoff."}, "notes": ["VASP strained the relaxed crystal, in rev-vdW-DF2."], "structure": {"cell": {"a": 6.066}, "sites": [["Zr", "4a", 0, 0, 0], ["Co", "4c", 0.25, 0.25, 0.25], ["Sb", "4b", 0.5, 0.5, 0.5]], "relaxed_in": "rev-vdW-DF2", "starting_structure": "a calculated one from the Open Quantum Materials Database"}, "values": {"bulk_modulus_in_GPa": 141, "shear_modulus_in_GPa": 80, "Young's_modulus_in_GPa": 201}, "notes_on_the_results": {"notes": ["Elastic constants in GPa (atoms relaxed under strains of about 1%): C₁₁ = 275, C₁₂ = 73.4, C₄₄ = 67.8.", "A polycrystal, by Hill's mean: bulk modulus 141 GPa, shear modulus 79.6 GPa, Young's modulus 201 GPa, Poisson's ratio 0.26."]}, "run_times": {"this_calculation": ["The learned potential PET-OMat, finite-difference Hessian to precondition DFT's relaxation, 2 runs (3 atoms): 8 to 9 s each on 4 vCPUs (Intel Xeon).", "VASP, rev-vdW-DF2 relaxation in a fixed cell for the elastic constants, 2 runs (3 atoms, 7×7×7 k-mesh, 3 steps): 66 to 76 s each on 16 vCPUs.", "Together these used 39 vCPU-minutes."]}}